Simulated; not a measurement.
{"formula": "ScV2O6", "space_group": "Cm", "property": "magnetic ground state among collinear orders", "method": {"name": "r²SCAN+U (U = 1 eV on V)", "program": "dft", "known_error": "On oxides and halides with a U in our tests, it told rightly whether a magnet has a net moment or is an antiferromagnet in 158 of 184, missed measured ordered moments by 0.3 μB on average, and gave an order to 10 of 11 that really have none."}, "notes": ["The moments are spins alone, and a site's is that within a sphere whose radius is about 0.4 of its atom's shortest bond.", "A label such as V1 counts that element's sites, in the structure's order.", "A U can give moments to a compound with one d electron that really has none, as it does the metal SrVO₃, and VO₂, whose ions really pair."], "caution": "Some of these results are doubtful; see the notes after them.", "structure": {"cell": {"a": 10.081, "b": 3.49, "c": 6.942, "beta": 100.02}, "sites": [["Sc", "2a", 0, 0, 0], ["V", "2a", 0.2388, 0, 0.6653], ["V", "2a", 0.7427, 0, 0.3027], ["O", "2a", 0.0961, 0, 0.7479], ["O", "2a", 0.196, 0, 0.3746], ["O", "2a", 0.3691, 0, 0.8595], ["O", "2a", 0.6008, 0, 0.0916], ["O", "2a", 0.7717, 0, 0.5945], ["O", "2a", 0.8867, 0, 0.2185]], "relaxed_in": "r²SCAN+U (U = 1 eV on V)", "starting_structure": "a calculated one from the Alexandria database"}, "values": {"magnetic_order": "ferromagnetic", "kind_of_order_is_decided_in_this_method": false, "net_moment_μB_per_formula_unit": 1.0, "magnetisation_T": 0.097, "site_moments_μB": {"V1": 0.04, "V2": 0.69, "O6": -0.07}, "list_of_orders": [{"order": "parallel spins", "energy_meV_per_magnetic_atom": 0}, {"order": "spins opposed in none of the V2–V2 pairs at 3.49 Å, all at 5.33 Å and all at 6.94 Å", "energy_meV_per_magnetic_atom": 0.3}, {"order": "spins opposed in none of the V2–V2 pairs at 3.49 Å, none at 5.33 Å and all at 6.94 Å", "energy_meV_per_magnetic_atom": 0.6}, {"order": "spins opposed in none of the V2–V2 pairs at 3.49 Å, all at 5.33 Å and none at 6.94 Å", "energy_meV_per_magnetic_atom": 0.8}, {"order": "spins opposed in all of the V2–V2 pairs at 3.49 Å, half at 5.33 Å and all at 6.94 Å", "energy_meV_per_magnetic_atom": 3.2}]}, "ground_state": {"method": "r²SCAN+U", "program": "dft", "energy_above_hull_meV_per_atom": 54}, "notes_on_the_results": {"notes": ["By their coarse meshes of k-points, the list's energies can be several meV off.", "The magnetic order is undecided, since the lowest states are too close to rank with confidence. One of them has opposed spins and no net moment, and the values are for another.", "This is the lowest state found from nine collinear starts. The list's distances and energies, per magnetic atom, are from rougher runs with fewer k-points, on the structure relaxed from parallel spins. With the full k-points, and relaxed only where that promised a gain, the best other state lies 0.4 meV per magnetic atom higher. In the rougher runs, an opposed order at +3.3 meV per magnetic atom has a gap in r²SCAN+U that is 0.20 eV wider than parallel spins'. The list leaves out further states, from +2.0 up. The atoms that count as magnetic here are half of the V.", "The electrons with a U may settle in several states, and this is the lowest that a search found in this cell."]}}